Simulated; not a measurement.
{"formula": "FeAs", "space_group": "Pnma", "property": "phonon spectrum", "method": {"name": "harmonic phonons by finite displacements in r²SCAN", "program": "The DFT code for the forces and phonopy 4.13 for the interpolation, with our own scripts for the force constants and sums", "known_error": "In our tests on crystals that r²SCAN makes magnetic metals, the highest optical frequency at Γ, without any longitudinal shift, was typically 4% from the measured one and at worst 19% (12 crystals), but it gave a stable ferromagnet (hcp Co) a large imaginary mode in two programs."}, "notes": ["The force constants are from frozen waves at 10 distinct wavevectors, on a superlattice that is at least 11 Å across.", "The electrons are smeared by 0.15 eV, which weakens any anomaly that comes from the Fermi surface.", "The sums over the modes are given whether or not the crystal survives to each temperature, and leave out anharmonicity, thermal expansion, the electrons' part and the spins' part.", "The k-points can move a metal's low modes far: in our tests a denser mesh raised one by half in one metal, and made a large imaginary one real in another.", "An instability that the Fermi surface causes between the calculated wavevectors could be missed, as could a weak one to a uniform strain.", "The Debye temperature is that of a Debye spectrum with the same mean frequency, and can lie far from the usual one, which rests on the sound waves.", "The dispersion's lines are in the reciprocal axes of the conventional cell, and run from Γ up to the wave that doubles the primitive cell. A point with * is interpolated, which is least sure for the lowest branches, and can make a real mode imaginary.", "Wavevectors q are in the reciprocal axes of the conventional cell.", "The remaining notes are on the crystal's structure and ground state.", "r²SCAN can give a metal moments that are too large, or that the real one lacks, and can choose the wrong order."], "caution": "Some of these results are doubtful; see the notes after them.", "values": {"has_imaginary_modes": false, "highest_frequency_cm-1": 321, "optical_frequencies_at_gamma_cm-1": [131, 148, 164, 167, 172, 175, 181, 186, 191, 192, 210, 213, 220, 225, 227, 250, 258, 265, 273, 306, 309], "frequencies_at_zone_boundary_cm-1": {"q = (0, 0, 1/2)": [87, 87, 98, 98, 128, 128, 166, 166, 176, 176, 184, 184, 190, 190, 224, 224, 228, 228, 253, 253, 298, 298, 305, 305], "q = (1/2, 0, 0)": [105, 105, 106, 106, 141, 141, 141, 141, 153, 153, 203, 203, 210, 210, 218, 218, 235, 235, 264, 264, 274, 274, 314, 314], "q = (1/2, 0, 1/2)": [106, 106, 118, 118, 122, 122, 130, 130, 188, 188, 203, 203, 214, 214, 214, 214, 249, 249, 255, 255, 283, 283, 287, 287], "q = (0, 1/2, 1/2)": [132, 132, 138, 138, 170, 170, 173, 173, 190, 190, 195, 195, 203, 203, 226, 226, 228, 228, 255, 255, 258, 258, 307, 307], "q = (1/2, 1/2, 0)": [140, 140, 140, 140, 171, 171, 171, 171, 198, 198, 198, 198, 221, 221, 221, 221, 244, 244, 244, 244, 278, 278, 278, 278], "q = (1/2, 1/2, 1/2)": [141, 141, 141, 141, 152, 152, 152, 152, 202, 202, 202, 202, 220, 220, 220, 220, 247, 247, 247, 247, 276, 276, 276, 276], "q = (0, 1/2, 0)": [141, 141, 151, 151, 162, 162, 164, 164, 183, 183, 194, 194, 207, 207, 217, 217, 241, 241, 251, 251, 263, 263, 306, 306]}, "dispersion_cm-1": {"(ζ, 0, 0)": {"ζ = 0": [0, 0, 0, 131, 148, 164, 167, 172, 175, 181, 186, 191, 192, 210, 213, 220, 225, 227, 250, 258, 265, 273, 306, 309], "ζ = 1/8*": [28, 28, 42, 131, 145, 156, 162, 168, 172, 183, 184, 196, 198, 215, 219, 221, 221, 225, 247, 264, 266, 273, 303, 313], "ζ = 1/4*": [55, 56, 82, 133, 139, 143, 153, 156, 159, 186, 193, 195, 207, 211, 218, 223, 224, 235, 243, 266, 271, 281, 297, 319], "ζ = 3/8*": [82, 82, 118, 126, 126, 136, 146, 146, 148, 177, 194, 202, 209, 213, 215, 221, 230, 238, 252, 267, 268, 286, 300, 321], "ζ = 1/2": [105, 105, 106, 106, 141, 141, 141, 141, 153, 153, 203, 203, 210, 210, 218, 218, 235, 235, 264, 264, 274, 274, 314, 314]}, "(0, ζ, 0)": {"ζ = 0": [0, 0, 0, 131, 148, 164, 167, 172, 175, 181, 186, 191, 192, 210, 213, 220, 225, 227, 250, 258, 265, 273, 306, 309], "ζ = 1/8*": [43, 46, 59, 136, 151, 162, 168, 171, 176, 181, 188, 193, 196, 208, 212, 221, 224, 242, 248, 257, 264, 271, 305, 308], "ζ = 1/4*": [84, 90, 111, 144, 155, 158, 164, 172, 176, 185, 192, 195, 203, 210, 212, 214, 228, 250, 254, 256, 268, 269, 304, 307], "ζ = 3/8*": [120, 127, 147, 151, 154, 154, 169, 174, 175, 185, 187, 194, 207, 212, 216, 218, 225, 252, 253, 256, 265, 265, 305, 307], "ζ = 1/2": [141, 141, 151, 151, 162, 162, 164, 164, 183, 183, 194, 194, 207, 207, 217, 217, 241, 241, 251, 251, 263, 263, 306, 306]}, "(0, 0, ζ)": {"ζ = 0": [0, 0, 0, 131, 148, 164, 167, 172, 175, 181, 186, 191, 192, 210, 213, 220, 225, 227, 250, 258, 265, 273, 306, 309], "ζ = 1/8*": [22, 25, 34, 127, 148, 160, 166, 175, 177, 182, 182, 190, 194, 200, 215, 219, 226, 229, 247, 264, 268, 277, 305, 309], "ζ = 1/4*": [45, 51, 67, 118, 139, 157, 169, 174, 175, 179, 181, 185, 189, 197, 219, 219, 227, 231, 246, 262, 283, 285, 305, 308], "ζ = 3/8*": [67, 75, 98, 104, 122, 154, 161, 171, 173, 175, 184, 186, 186, 195, 221, 224, 226, 230, 249, 258, 293, 294, 305, 307], "ζ = 1/2": [87, 87, 98, 98, 128, 128, 166, 166, 176, 176, 184, 184, 190, 190, 224, 224, 228, 228, 253, 253, 298, 298, 305, 305]}}, "density_of_states": {"bin_width_cm-1": 20, "percent_of_modes": [0, 0, 1, 1, 2, 4, 8, 11, 9, 11, 13, 11, 11, 8, 5, 4, 0]}, "mean_frequency_cm-1": 201, "mean_frequency_by_element_cm-1": {"Fe": 213, "As": 189}, "debye_temperature_of_the_mean_frequency_K": 386, "widest_gap_cm-1": 0, "zero_point_energy_meV_per_atom": 37.4, "vibrational_free_energy_meV_per_atom": {"50 K": 37, "100 K": 35, "200 K": 21, "298 K": -3, "600 K": -119, "1000 K": -332}, "vibrational_entropy_J_per_K_mol_atoms": {"50 K": 1.3, "100 K": 7.1, "200 K": 19.2, "298 K": 27.9, "600 K": 44.6, "1000 K": 57.2}, "isochoric_heat_capacity_J_per_K_mol_atoms": {"50 K": 3.9, "100 K": 13.2, "200 K": 20.8, "298 K": 23.0, "600 K": 24.4, "1000 K": 24.8}, "isochoric_specific_heat_at_298_K_J_per_g_K": 0.351, "mean_on_site_force_constant_N_per_m": {"Fe": 161, "As": 171}, "rms_displacement_along_one_axis_at_298_K_Å": {"Fe": 0.067, "As": 0.064}, "rms_displacement_along_one_axis_at_0_K_Å": {"Fe": 0.04, "As": 0.036}, "rms_displacement_by_axis_at_298_K_Å": {"Fe": {"a": 0.06, "b": 0.072, "c": 0.068}, "As": {"a": 0.065, "b": 0.064, "c": 0.063}}}, "measured": ["Measured: heat capacity 50.36 J/(mol K), or 25.18 J/(K·mol of atoms) (westerveldite, 298.15 K).", "Measured: heat capacity 50.36 J/(mol K) (westerveldite, 298.15 K).", "Measured: heat capacity 25.18 J/(K·mol of atoms) (westerveldite, 298.15 K).", "Measured: standard entropy 62.5 J/(mol K) (westerveldite, 298.15 K).", "Measured: standard entropy 62.5 J/(mol K), or 31.2 J/(K·mol of atoms) (westerveldite, 298.15 K)."], "structure": {"cell": {"a": 5.531, "b": 3.336, "c": 6.076}, "sites": [["Fe", "4c", 0.0042, 0.25, 0.2044], ["As", "4c", 0.2065, 0.25, 0.5744]], "relaxed_in": "r²SCAN", "starting_structure": "a measured one from the Crystallography Open Database"}, "ground_state": {"method": "r²SCAN", "program": "dft", "energy_above_hull_meV_per_atom": 0, "magnetic_order": "antiferromagnetic"}, "notes_on_the_results": {"notes": ["The zone's boundary is listed only where a wave doubles the cell. The softest mode there has 59% of its kinetic energy on As and 41% on Fe, and moves the atoms mostly along b.", "The spectrum has no gap wider than 6 cm⁻¹.", "It's calculated as a metal, without LO–TO splitting, so if the real crystal has a gap, the top of each band of modes may be too low.", "The forces are those of its calculated antiferromagnetic order at 0 K."]}, "run_times": {"this_property": ["r²SCAN single point, 45 runs (spin-polarised): from 19 s (8 atoms, 768 k-points) to 7.6 min (32 atoms, 192 k-points) on 16 vCPUs (AMD EPYC), summing to 2.4 h.", "phonopy, phonon spectrum and thermal properties from given force constants (8 atoms): 2 s on 4 vCPUs (AMD EPYC).", "phonopy, phonon density of states from given force constants (8 atoms): 1 s on 4 vCPUs (AMD EPYC).", "phonopy, phonon dispersion from given force constants (8 atoms): 2 s on 4 vCPUs (AMD EPYC).", "Together these used 39 vCPU-hours."]}}